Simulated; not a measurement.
{"step": "AlH2(Me-amd)* → AlH2* + Me-amd*", "abbreviations": {"Me-amd": "N,N'-dimethylacetamidinate, C4H9N2"}, "face": "NiAl(110)", "about": "Part of a network of reactions for the thermal atomic layer deposition of NiAl on itself. The slab was cut from the crystal at rev-vdW-DF2's lattice (a = 2.881 Å), and is 6.2 Å thick, with its lowest 50% of atoms held and Al and Ni outermost. In rev-vdW-DF2 it had the lowest surface energy of 8 endings of 5 low-index faces that aren't polar, each in its smallest cell, at chemical potentials midway between those of the film's equilibria with its two neighbouring solids. In rev-vdW-DF2's tests of this slab with Cl, CO and an adatom, a finer k-mesh than the energies' moved an energy of adsorption by up to 0.02 eV (1.2%), a wider cell (where the site was the same) by 0.01 eV (1.1%), and more held layers by 0.04 eV (2.9%), where the percentages are of those energies' mean size.", "method": "Plane-wave PAW DFT in our DFT code. rev-vdW-DF2 made the structures and vibrations, from starts that learned potentials proposed, and r²SCAN+rVV10, optB88-vdW and RPBE are single points on those structures. optB88-vdW is close kin to rev-vdW-DF2, so their agreement shows little, and RPBE has no dispersion, so it binds large fragments too weakly. A star marks what is adsorbed. Each fragment is alone in its cell on a clean face, where a film that grows is crowded and rough. Energies are electronic, with no zero-point energy unless they say so. The slab is Al32Ni32, with its lowest 32 atoms held, in a cell of 0.94 nm² by 25 Å, with a dipole correction. Its k-mesh is 2×2 shifted for structures and 3×3 for energies, which are extrapolated from a Gaussian smearing of 0.2 eV. Each energy had a search for lower electronic states. rev-vdW-DF2's also tested for a magnet, and the other methods have spin only where it found one. Wavenumbers are with the slab held still, so by the reduced mass the stretch of a bond to one of its atoms is too low, by up to about half where that atom is much the lighter. Reactants and products are each at their lowest found, and apart, from runs that aren't among those timed here. Free molecules and solids were relaxed in rev-vdW-DF2 too, in cells and meshes of their own, and each method has one cutoff for them and the slab. Atoms count as bonded within 1.22 times the sum of their covalent radii plus 0.1 Å, and hollows of different stacking aren't told apart.", "search": "The learned potential PET-MAD began 32 scans, and refined the lowest, which it also tried at 24 other places. Another learned potential climbed from 32 copies of the lowest tops. DFT tried 1 of the lowest paths, and a lower one may exist. Moves between sites and conformers are taken to be faster than the step. One calculator jumped between all these structures, which is the likely cause of any warning on its trajectory's energy.", "known_errors": ["Against 15 barriers of small molecules on Ru, Rh, Ir and NiAl, derived from measurements (three are those of functionals that match molecular beams, one of them RPBE), the mean absolute error was 0.41 eV (46% of the mean size) in rev-vdW-DF2, 0.50 (55%) in r²SCAN+rVV10, 0.35 (39%) in optB88-vdW and 0.16 (18%) in RPBE. On average rev-vdW-DF2 put the 7 from the gas 0.56 eV (77%) too low, the 5 splittings on the surface 0.29 eV (31%) too low and the 3 recombinations 0.28 eV (22%) too high. In rev-vdW-DF2, 29 differences between them of over 0.2 eV (0.87 on average) were 58% off, and 86% had the right sign. So rev-vdW-DF2 missed our pass mark (0.2 eV and 25%, with differences under 50% off and 85% right in sign). RPBE met it. Trends between faces are barely tested. No measured case had a halogen, a precursor or a large ligand, or was on Mo or a silicide.", "In all 26 whole reactions that were checked against tabulated enthalpies (of metal halides, carbonyls and RuO₄), all four methods put the way from the gaseous precursor to the film too far uphill, by a mean 1.6 to 1.9 eV a molecule (47% to 57% of the mean size). Their spread doesn't show this error, and how it's shared among the steps is unknown.", "A random 162 steps were searched again on PET-MAD alone, about three times as hard and from another seed. In rev-vdW-DF2 its top was over 0.1 eV lower (about 14% of a typical barrier) in 24, and that much higher in 11. Only 10 of the lower ones were converged saddles that lead to the products, and those were at most 0.5 eV lower.", "As a test of the program alone, VASP made r²SCAN+rVV10 single points on the same structures for 1099 steps of smaller fragments without spin. Its barriers differed from our DFT code's by a mean 0.004 eV (0.6% of their mean size), and by at most 0.03."], "outcome": "The top is a saddle that was converged on DFT's forces, with a negative curvature along its mode. DFT relaxations from its two sides gave the structures before and after it. Those could stop at 0.05 eV/Å, so either may be a shelf and no true minimum.", "top_above_the_reactants_eV": {"rev-vdW-DF2": 0.67, "r²SCAN+rVV10": 0.76, "optB88-vdW": 0.64, "RPBE": 1.38, "range": "0.74 eV, 86% of their mean size (0.12 eV without RPBE)"}, "top_above_the_free_molecule_eV": {"rev-vdW-DF2": -1.48, "r²SCAN+rVV10": -1.85, "optB88-vdW": -1.4, "RPBE": 0.06, "range": "1.91 eV, 159% of their mean size (0.45 eV without RPBE)", "signs": "differ, but only by RPBE's"}, "reaction_energy_eV": {"rev-vdW-DF2": 0.6, "r²SCAN+rVV10": 0.75, "optB88-vdW": 0.51, "RPBE": 1.04, "range": "0.53 eV, 73% of their mean size (0.24 eV without RPBE)", "signs": "agree"}, "rates": {"about": "By transition-state theory, at kT/h over the highest in free energy of the top and the two sides, with no tunnelling, diffusion or count of equivalent paths. Where two fragments meet, a constant is per site, and is to be multiplied by both coverages. The adsorbate's atoms vibrate harmonically on a rigid slab, with imaginary modes and those under 50 cm⁻¹ raised to that, which understates the entropy of what is loosely bound.", "°C": [200, 300, 400], "forward": {"rev-vdW-DF2_zero_point_change_to_the_top_eV": 0.01, "rev-vdW-DF2_prefactor_over_the_top_at_300_°C_per_s": "1.6e+10", "log10_rate_constant_per_s": {"rev-vdW-DF2": [3.0, 4.2, 5.1], "r²SCAN+rVV10": [2.0, 3.4, 4.4], "optB88-vdW": [3.4, 4.5, 5.3], "RPBE": [-4.6, -2.0, -0.2], "range": [8.0, 6.5, 5.5], "range_without_RPBE": [1.4, 1.1, 0.9]}}, "backward": {"rev-vdW-DF2_zero_point_change_to_the_top_eV": 0.0, "rev-vdW-DF2_prefactor_over_the_top_at_300_°C_per_s": "3.3e+11", "log10_rate_constant_per_s": {"rev-vdW-DF2": [10.7, 10.8, 10.9], "r²SCAN+rVV10": [11.3, 11.4, 11.4], "optB88-vdW": [10.1, 10.4, 10.5], "RPBE": [7.8, 8.4, 8.9], "range": [3.5, 3.0, 2.5], "range_without_RPBE": [1.2, 1.0, 0.9]}}, "from_the_gas": {"about": "Of an ideal gas that is trapped at every collision, and then either leaves or takes this step, on 15 sites a nm².", "collisions_per_site_and_s_at_10_Pa": [7600.0, 6900.0, 6300.0], "log10_chance_per_collision": {"rev-vdW-DF2": [0.0, 0.0, 0.0], "r²SCAN+rVV10": [0.0, 0.0, 0.0], "optB88-vdW": [0.0, 0.0, 0.0], "RPBE": [-8.4, -8.1, -7.9], "range": [8.4, 8.1, 7.9], "range_without_RPBE": [0.0, 0.0, 0.0]}}}, "in_rev-vdW-DF2": {"apart": {"AlH2(Me-amd)*": "Al to 2 Al and 2 Ni; H to 1 Ni (×2)", "AlH2*": "Al to 2 Al and 2 Ni; H to 1 Ni", "Me-amd*": "N to 1 Al (×2)"}, "along_the_path": {"before": {"eV_against_the_top_on_the_structures_mesh": -0.51, "parting_Al1–N12_Å": 2.05, "bonded": "Al to 2 Al and 2 Ni; N to 1 Al (×2); H to 1 Ni"}, "top": {"eV_against_the_top_on_the_structures_mesh": 0.0, "parting_Al1–N12_Å": 3.64, "bonded": "Al to 2 Al and 2 Ni; N to 1 Al; N to 1 Ni; H to 1 Ni"}, "after": {"eV_against_the_top_on_the_structures_mesh": -0.03, "parting_Al1–N12_Å": 4.17, "bonded": "Al to 2 Al and 2 Ni; N to 1 Al; N to 1 Ni; H to 1 Ni"}}, "at_the_top": {"bonds_to_the_slab_Å": {"Al1–Ni(s)": [2.33, 2.39], "Al1–Al(s)": [2.79, 2.79], "N6–Al(s)": [1.94], "N12–Ni(s)": [2.05], "H18–Ni(s)": [1.56]}, "own_bonds_Å": {"C2–N6": 1.46, "N6–C7": 1.33, "C7–C8": 1.51, "C7–N12": 1.35, "N12–C13": 1.47, "Al1–H17": 1.6, "Al1–H18": 1.87}, "bader_charge_e": -0.28, "bader_charges_e": {"Al1": 1.65, "C2": 0.32, "N6": -1.36, "C7": 1.01, "C8": 0.01, "N12": -1.17, "C13": 0.3}, "work_function_eV": {"clean": 4.89, "with_it": 3.7}, "d_band_centre_of_the_bonded_atoms_when_clean_eV": -1.53, "largest_move_of_a_slab_atom_Å": 0.18, "wavenumbers_cm-1": "9i 68 103 111 134 142 175 194 209 226 239 260 292 306 367 378 388 437 471 528 559 604 810 876 957 1005 1024 1075 1088 1100 1126 1149 1343 1361 1379 1401 1411 1429 1430 1432 1445 1459 1510 1606 1827 2864 2894 2915 2950 2951 2966 2972 3024 3064", "structure_Å": "Al1 0.00 0.00 1.80; C2 3.48 2.42 2.86; H3 4.44 2.65 3.36; H4 3.24 3.26 2.20; H5 2.68 2.35 3.62; N6 3.56 1.21 2.05; C7 3.57 0.02 2.64; C8 3.66 -0.08 4.14; H9 4.10 0.83 4.57; H10 4.29 -0.93 4.44; H11 2.67 -0.23 4.59; N12 3.47 -1.10 1.88; C13 3.39 -2.36 2.63; H14 2.69 -2.30 3.48; H15 3.00 -3.15 1.95; H16 4.38 -2.70 2.99; H17 0.04 -0.08 3.39; H18 0.89 1.61 1.50; Al(s) -1.66 1.28 -0.05; Al(s) 1.77 -1.16 -0.01; Ni(s) 0.88 1.28 -0.03; Ni(s) -0.76 -1.12 -0.11; Al(s) 3.43 1.33 0.11; Ni(s) 4.23 -1.15 -0.01"}}, "notes": ["No barrier was sought between the gas and its adsorbed state."], "run_times": ["a search for a fragment's poses with the learned potential PET-MAD (82 atoms): 978 s on 16 vCPUs (AMD EPYC).", "a search for a step's saddles with the learned potential PET-MAD (82 atoms): 1,702 s on 16 vCPUs (AMD EPYC).", "rev-vdW-DF2 search for a saddle and its ends in our DFT code, with the learned potential PET-MAD choosing the steps (82 atoms): 409 s on 16 vCPUs (AMD EPYC).", "rev-vdW-DF2 relaxation of a slab in our DFT code (64 atoms): 23 s on 16 vCPUs (AMD EPYC).", "rev-vdW-DF2 single point on a slab in our DFT code, with a search for lower electronic states, 3 runs (64 to 82 atoms): 12 to 187 s each on 16 vCPUs (AMD EPYC).", "r²SCAN+rVV10 single point on a slab in our DFT code, with a search for lower electronic states, 2 runs (64 to 82 atoms): 68 to 180 s each on 16 vCPUs (AMD EPYC).", "optB88-vdW single point on a slab in our DFT code, with a search for lower electronic states, 2 runs (64 to 82 atoms): 25 to 56 s each on 16 vCPUs (AMD EPYC).", "RPBE single point on a slab in our DFT code, with a search for lower electronic states, 2 runs (64 to 82 atoms): 17 to 34 s each on 16 vCPUs (AMD EPYC).", "searches for saddles and their ends with a learned potential, and not DFT (82 atoms): 18 s on one shared H100.", "rev-vdW-DF2 force constants of an adsorbate by finite differences in our DFT code, 3 runs (82 atoms): 486 to 961 s each on 16 vCPUs (AMD EPYC)."]}